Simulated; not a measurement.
{"formula": "LaPuCd2Sb2O2", "space_group": "P4mm", "property": "altermagnetism and spin splitting", "method": {"name": "r²SCAN", "program": "dft", "known_error": "Its classing of a given order agreed with a second analysis for all 137 antiferromagnets in our tests, so it is as sure as the calculated order and structure."}, "notes": ["These values belong to the calculated collinear order, which may well not be the real one, and another order would have others.", "In the calculated order, spins are opposed in half of the Pu–Pu pairs at 4.32 Å and in all at 6.11 Å. The real crystal's pattern can be another.", "The values leave out spin–orbit coupling.", "The remaining notes are on the crystal's structure and ground state.", "A partly filled 5f shell has several states in r²SCAN, and a calculation can end in one that is up to 0.1 eV per atom above the lowest, with another gap and another ranking of the magnetic orders.", "The moments on plutonium are the spins alone, without the orbital moment, which opposes the spin and is usually as large or larger. The real moments on plutonium, and their order, may be quite different, or they may vanish. With five 5f electrons plutonium's real moment is about 1 μB at most, and with six it is zero, so a larger spin here doesn't mean a larger real moment.", "r²SCAN puts the filled 5f levels of plutonium too high and the empty ones too low, so the real gap may be much wider than r²SCAN's.", "The ground state's two gaps alone don't show whether spin–orbit coupling has inverted the bands.", "r²SCAN can choose the wrong magnetic order, or give one to a crystal that really has none."], "values": {"is_altermagnet": false, "largest_spin_moment_within_a_sphere_μB": 4.42}, "structure": {"cell": {"a": 4.322, "c": 9.72}, "sites": [["La", "1a", 0, 0, 0], ["Pu", "1b", 0.5, 0.5, 0.2192], ["Cd", "2c", 0.5, 0, 0.6127], ["Sb", "1a", 0, 0, 0.4149], ["Sb", "1b", 0.5, 0.5, 0.8152], ["O", "2c", 0.5, 0, 0.1182]], "relaxed_in": "r²SCAN", "starting_structure": "a calculated one from the Open Quantum Materials Database"}, "ground_state": {"method": "r²SCAN", "program": "dft", "energy_above_hull_meV_per_atom": 32, "magnetic_order": "antiferromagnetic"}, "notes_on_the_results": {"notes": ["It isn't an altermagnet, since a translation takes one spin's atoms to the other's, which makes the two spins' bands the same at every k-point. None of the orders that were searched is one."]}}